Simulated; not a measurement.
{"material": "amorphous Hf₀.₇La₀.₃O₁.₅₉N₀.₁₈ on 4H-SiC", "family": "amorphous insulators on GaN and silicon carbide", "design": {"channel": "4H-SiC", "host": "Hf", "guest": "La", "share": 0.3, "nitrogen": 0.1}, "what": "one cell of amorphous Hf₀.₇La₀.₃O₁.₅₉N₀.₁₈", "formula": "Hf24La10N6O54", "method": "Quenched from the melt with the learned potential PET-MAD, which also gave the vibrations, and relaxed with its cell in r²SCAN (our DFT code). The gap with vibrations is from one snapshot, so its difference from the gap at rest is noisy. A gap is at Γ. It passes over one filled level for every 20 anions, and up to as many empty ones that are spread over fewer than ten atoms. The optical permittivity is from r²SCAN in VASP.", "check_against_measurements": {"summary": "Barriers for holes were compared with 18 photoemission values from three groups, mostly of simple oxides on GaN. A change of insulator within one group's values was 0.63 eV off, against 1.03 eV for predicting no change, but among the metal oxides alone it was hardly better than predicting no change. Barriers for electrons failed the same check (1.6 eV off, no better than no change), and oxynitrides, the interface's own dipole and the other properties are unchecked.", "properties": {"barrier for holes": {"bar": "missed, with an error in a change of 0.63 eV, where 0.5 was allowed and predicting no change gives 1.03", "least_change_taken_as_resolved": "0.65 eV"}}, "failed": {"barrier for electrons": "an error in a change of 1.63 eV, against a bar of 0.50 and 1.60 for predicting no change"}}, "known_limit": "Against 12 measured cases on GaN and SiC, ten of this method's conduction edges were within about 0.8 eV, as often high as low. MgO's was about 3 eV too low, and that of an oxide of Al and Ti 1.5 eV too high. So a change in the barrier for electrons between insulators was no better than predicting none.", "caveats": ["By our own rule, a cell is partly crystallised if its cations' strongest Bragg peak is over half a perfect crystal's. Glassy ones have 0.15 to 0.4 of it, and some lie between.", "The hybrid's gaps of these glasses can miss those of real films by about 2 eV either way. Silica's is 9.9 eV against a measured 8.9 (Afanas'ev and Stesmans, 2000), and MgO's barriers on GaN are 2.3 eV for holes and 0.1 for electrons, against a measured 1.2 and 2.8 (Supardan and colleagues, 2019)."], "quench_ps": 13.8, "partly_crystallised": false, "density_g_cm3": 8.223, "optical_permittivity_zz": 4.37, "gap_ev": {"r2scan": 3.815, "hse06": 4.775, "dielectric_dependent_pbe0": 5.339, "dielectric_dependent_pbe0_with_vibrations": 5.208}, "cations": {"Hf": {"anions_around": 6.25, "median_bond_angstrom": 2.112}, "La": {"anions_around": 7.4, "median_bond_angstrom": 2.519}}, "largest_force_left_ev_angstrom": 0.035, "structure_from_learned_potential": {"lattice_angstrom": [[11.059, 0.0, 0.0], [0.0, 11.059, 0.0], [0.0, 0.0, 11.059]], "sites_fractional": [["Hf", 0.3202, 0.4037, 0.5912], ["O", 0.2715, 0.0544, 0.8766], ["Hf", 0.4938, 0.63, 0.3569], ["Hf", 0.7635, 0.0956, 0.4409], ["O", 0.0497, 0.9784, 0.7012], ["Hf", 0.4347, 0.877, 0.5203], ["Hf", 0.2608, 0.2318, 0.2508], ["O", 0.0342, 0.6855, 0.8955], ["O", 0.6317, 0.6601, 0.4892], ["O", 0.4519, 0.2822, 0.2191], ["O", 0.363, 0.553, 0.6894], ["O", 0.2259, 0.7988, 0.7786], ["O", 0.4087, 0.0255, 0.4018], ["Hf", 0.9666, 0.5744, 0.0417], ["O", 0.1791, 0.1204, 0.3735], ["Hf", 0.7497, 0.5426, 0.215], ["O", 0.5119, 0.1534, 0.9991], ["Hf", 0.5427, 0.3229, 0.0543], ["O", 0.6507, 0.9501, 0.5048], ["N", 0.8833, 0.4346, 0.1378], ["O", 0.3435, 0.389, 0.0277], ["La", 0.1715, 0.6919, 0.5728], ["O", 0.729, 0.1249, 0.805], ["La", 0.0033, 0.417, 0.3809], ["Hf", 0.5301, 0.6268, 0.6425], ["O", 0.7332, 0.7182, 0.6994], ["O", 0.086, 0.8754, 0.2038], ["La", 0.186, 0.2383, 0.9457], ["N", 0.3831, 0.6426, 0.2115], ["N", 0.8383, 0.9071, 0.855], ["O", 0.1872, 0.1383, 0.6175], ["La", 0.3064, 0.899, 0.253], ["O", 0.7118, 0.2586, 0.0702], ["O", 0.4364, 0.2635, 0.6212], ["Hf", 0.4073, 0.0091, 0.0013], ["O", 0.5452, 0.9149, 0.9167], ["N", 0.542, 0.3735, 0.8694], ["N", 0.7715, 0.9895, 0.2778], ["O", 0.5942, 0.4743, 0.2961], ["Hf", 0.2702, 0.5253, 0.1408], ["O", 0.9603, 0.6546, 0.6526], ["O", 0.6696, 0.4986, 0.6728], ["Hf", 0.6904, 0.8414, 0.3563], ["O", 0.8145, 0.6261, 0.9322], ["O", 0.1062, 0.2295, 0.1435], ["Hf", 0.3894, 0.4731, 0.859], ["O", 0.079, 0.6429, 0.3891], ["O", 0.2574, 0.3703, 0.776], ["La", 0.6485, 0.9266, 0.7348], ["O", 0.8928, 0.4331, 0.5743], ["O", 0.2996, 0.0889, 0.1369], ["O", 0.3358, 0.2927, 0.4228], ["Hf", 0.8818, 0.741, 0.8038], ["O", 0.1306, 0.6326, 0.1024], ["O", 0.321, 0.6116, 0.9611], ["O", 0.0376, 0.4244, 0.9531], ["O", 0.9016, 0.117, 0.0183], ["Hf", 0.9042, 0.0677, 0.7949], ["O", 0.9375, 0.1709, 0.4028], ["Hf", 0.5219, 0.3346, 0.3829], ["O", 0.0049, 0.2215, 0.8305], ["N", 0.6517, 0.2346, 0.4588], ["O", 0.4964, 0.9259, 0.1413], ["O", 0.0164, 0.9186, 0.4272], ["Hf", 0.3397, 0.1347, 0.5218], ["La", 0.0162, 0.4181, 0.7328], ["O", 0.2037, 0.4122, 0.262], ["Hf", 0.9829, 0.7681, 0.3129], ["La", 0.6992, 0.043, 0.0476], ["O", 0.6287, 0.506, 0.0566], ["Hf", 0.805, 0.5997, 0.5511], ["O", 0.5305, 0.6179, 0.8398], ["Hf", 0.0398, 0.0623, 0.5213], ["Hf", 0.6772, 0.5102, 0.8734], ["O", 0.4968, 0.7991, 0.6719], ["O", 0.4094, 0.0192, 0.6519], ["Hf", 0.1993, 0.7395, 0.9469], ["O", 0.809, 0.3797, 0.8524], ["O", 0.5028, 0.8196, 0.3596], ["O", 0.2482, 0.8932, 0.543], ["O", 0.3784, 0.6943, 0.4965], ["O", 0.1512, 0.4524, 0.5532], ["La", 0.6463, 0.2794, 0.6863], ["O", 0.3, 0.853, 0.0363], ["O", 0.8266, 0.5256, 0.3776], ["O", 0.8877, 0.6782, 0.1796], ["Hf", 0.2334, 0.9718, 0.7207], ["La", 0.9938, 0.0626, 0.2161], ["Hf", 0.883, 0.3034, 0.0017], ["O", 0.4643, 0.4805, 0.491], ["O", 0.8655, 0.0818, 0.6049], ["O", 0.6451, 0.7009, 0.2314], ["O", 0.8353, 0.7575, 0.4287], ["La", 0.5153, 0.7291, 0.0512]]}, "structure_after_r2scan": {"lattice_angstrom": [[11.01, 0.044, 0.307], [0.044, 11.288, -0.076], [0.307, -0.076, 10.768]], "sites_fractional": [["Hf", 0.3262, 0.4103, 0.6015], ["O", 0.2515, 0.0558, 0.8875], ["Hf", 0.4948, 0.631, 0.3619], ["Hf", 0.769, 0.0871, 0.4314], ["O", 0.0443, 0.9618, 0.686], ["Hf", 0.4426, 0.8828, 0.5296], ["Hf", 0.261, 0.2401, 0.2581], ["O", 0.0384, 0.6772, 0.8979], ["O", 0.6383, 0.6698, 0.4896], ["O", 0.4515, 0.2798, 0.2262], ["O", 0.3605, 0.5603, 0.7036], ["O", 0.215, 0.8137, 0.807], ["O", 0.4266, 0.035, 0.4129], ["Hf", 0.9653, 0.5644, 0.035], ["O", 0.1968, 0.1149, 0.3801], ["Hf", 0.7414, 0.539, 0.2092], ["O", 0.4984, 0.1613, 0.9862], ["Hf", 0.5357, 0.3229, 0.0495], ["O", 0.6537, 0.9468, 0.5038], ["N", 0.8768, 0.4224, 0.136], ["O", 0.3368, 0.3959, 0.0441], ["La", 0.1735, 0.6883, 0.5757], ["O", 0.736, 0.1258, 0.7992], ["La", 0.9686, 0.3733, 0.3427], ["Hf", 0.5263, 0.6377, 0.6497], ["O", 0.7385, 0.7189, 0.7081], ["O", 0.0814, 0.8532, 0.1322], ["La", 0.1814, 0.2467, 0.9465], ["N", 0.3767, 0.6446, 0.2277], ["N", 0.8418, 0.9058, 0.8616], ["O", 0.1772, 0.1329, 0.6219], ["La", 0.3161, 0.9228, 0.2697], ["O", 0.7024, 0.2542, 0.0659], ["O", 0.4573, 0.2676, 0.6011], ["Hf", 0.4013, 0.015, 0.9949], ["O", 0.5477, 0.9203, 0.9187], ["N", 0.5375, 0.3842, 0.8644], ["N", 0.7779, 0.9781, 0.2684], ["O", 0.5911, 0.4704, 0.3002], ["Hf", 0.2598, 0.5329, 0.1621], ["O", 0.9604, 0.6416, 0.6505], ["O", 0.6677, 0.5075, 0.668], ["Hf", 0.6994, 0.8314, 0.3551], ["O", 0.8147, 0.6199, 0.9326], ["O", 0.0975, 0.2338, 0.1595], ["Hf", 0.3826, 0.4855, 0.8736], ["O", 0.1095, 0.6666, 0.3813], ["O", 0.269, 0.3686, 0.7846], ["La", 0.6609, 0.9266, 0.734], ["O", 0.8831, 0.4209, 0.5677], ["O", 0.2908, 0.0948, 0.1392], ["O", 0.3277, 0.2981, 0.4325], ["Hf", 0.8865, 0.739, 0.8085], ["O", 0.1095, 0.6256, 0.1269], ["O", 0.3031, 0.6204, 0.9829], ["O", 0.0351, 0.416, 0.9453], ["O", 0.9006, 0.1155, 0.0125], ["Hf", 0.908, 0.0629, 0.7924], ["O", 0.9468, 0.1538, 0.3854], ["Hf", 0.5239, 0.3307, 0.3922], ["O", 0.9997, 0.2196, 0.8262], ["N", 0.6705, 0.2355, 0.4425], ["O", 0.497, 0.9533, 0.1464], ["O", 0.0443, 0.9179, 0.3772], ["Hf", 0.3418, 0.1405, 0.5318], ["La", 0.0124, 0.4153, 0.7189], ["O", 0.1874, 0.4105, 0.276], ["Hf", 0.9997, 0.7555, 0.2873], ["La", 0.688, 0.0399, 0.0564], ["O", 0.6247, 0.5005, 0.0568], ["Hf", 0.8078, 0.5948, 0.5471], ["O", 0.5258, 0.6254, 0.8519], ["Hf", 0.0512, 0.0465, 0.505], ["Hf", 0.6739, 0.5167, 0.8695], ["O", 0.5013, 0.8084, 0.683], ["O", 0.4004, 0.0237, 0.6639], ["Hf", 0.1793, 0.759, 0.9858], ["O", 0.8038, 0.3818, 0.8434], ["O", 0.5045, 0.8227, 0.3595], ["O", 0.2524, 0.8945, 0.5405], ["O", 0.3917, 0.7001, 0.5164], ["O", 0.1644, 0.4694, 0.5677], ["La", 0.6644, 0.2867, 0.6805], ["O", 0.3191, 0.8538, 0.0456], ["O", 0.8226, 0.5215, 0.3719], ["O", 0.8795, 0.6675, 0.1743], ["Hf", 0.2237, 0.9697, 0.7273], ["La", 0.0029, 0.0472, 0.1876], ["Hf", 0.8718, 0.2967, 0.9897], ["O", 0.4664, 0.4858, 0.4972], ["O", 0.8712, 0.0695, 0.5928], ["O", 0.6407, 0.6973, 0.2288], ["O", 0.8524, 0.7541, 0.4179], ["La", 0.503, 0.7376, 0.0543]]}, "run_times": ["r²SCAN and HSE06 on the channel's crystal in our DFT code (8 atoms): 8 s on 16 vCPUs (Intel Xeon).", "melt, quench and vibrations of the glass with PET-MAD, 6 runs (94 atoms): 1,290 to 2,328 s each on 4 vCPUs (AMD EPYC, Intel Xeon).", "r²SCAN relaxation of the glass in our DFT code, 6 runs (94 atoms): 141 to 1,200 s each on 16 vCPUs (AMD EPYC, Intel Xeon).", "levels of the glass in our DFT code, once with HSE06 and twice with dielectric-dependent PBE0, 6 runs (94 atoms): 397 to 1,052 s each on 16 vCPUs (AMD EPYC, Intel Xeon).", "melt and quench of the insulator on the channel with PET-MAD, 10 runs (271 atoms): 1,220 to 4,034 s each on 16 vCPUs (AMD EPYC).", "r²SCAN relaxation of the stack in our DFT code, 10 runs (367 atoms): 271 to 783 s each on 16 vCPUs (AMD EPYC, Intel Xeon)."]}